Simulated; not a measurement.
{"formula": "YNiIn5", "space_group": "P4/mmm", "property": "optical response and colour of a metal", "method": {"name": "r²SCAN", "program": "dft", "known_error": "In our tests on 21 metals, its reflectance near 633 nm missed the measured one by 4 percentage points in the median, but by 19 to 28 in copper, TiN and AuAl₂, and in an earlier test by 38 in VN."}, "notes": ["The spectrum is that of independent particles, without local fields or spin–orbit coupling. The free electrons' damping isn't calculated, but taken as 0.1 eV. The transitions between bands are smeared by 0.1 eV, and their lifetimes, which would smooth peaks and dips, are left out.", "A reflectance is a flat surface's at normal incidence, and the colour is that of its mirror reflection in daylight. They and ε are means over polarisations. The film is free-standing and has that mean ε, and the sunlight is AM1.5G. The sphere is far smaller than the wavelength, and a value for a range is a mean over photon energy. The dip is the lowest clear local minimum from 390 to 750 nm, and its place is only rough.", "The lowest plasmon is taken as the first energy at which ε₁ rises through zero with an ε₂ under 2, or under 5 if that zero is sharp. The strongest peak of energy loss can lie far higher. Over 8 eV ε₁ often grazes zero, so the plasmon can be many eV wide, and another zero could have counted. Its energy hasn't been tested against measurement."], "values": {"unscreened_plasma_energy_of_free_electrons_eV": 5.35, "least_unscreened_plasma_energy_over_polarisations_eV": 4.31, "polarisation_of_plasmon_and_onset": "across c", "lowest_plasmon_eV": 12.35, "interband_onset_eV": null, "reflectance_percent": {"450 nm": 63, "550 nm": 64, "633 nm": 62, "650 nm": 62}, "permittivity_at_633_nm": {"ε1": -4.2, "ε2": 30}, "dip_in_reflectance": {"wavelength_nm": 740, "reflectance_percent": 60}, "interband_ε2": {"0.5 eV": 41, "0.75 eV": 36, "1 eV": 33, "1.25 eV": 30, "1.5 eV": 30, "2 eV": 29, "3 eV": 16, "5 eV": 6.4}, "plasmonic_quality_−ε1/ε2_at_633_nm": 0.14, "colour_CIELAB": {"L*": 84, "a*": -2, "b*": 0, "C*": 2}, "sunlight_absorbed_by_an_opaque_piece_percent": 35, "daylight_through_a_10_nm_film_percent": 15, "width_of_hyperbolic_range_eV": 0.0, "absorption_of_a_small_sphere_in_water_um2_per_um3": {"400 to 700 nm": 12, "700 to 1350 nm": 4.6}, "mean_interband_ε2_from_800_to_2500_nm": 33}, "structure": {"cell": {"a": 4.578, "c": 7.441}, "sites": [["Y", "1a", 0, 0, 0], ["Ni", "1b", 0, 0, 0.5], ["In", "1c", 0.5, 0.5, 0], ["In", "4i", 0, 0.5, 0.305]], "relaxed_in": "r²SCAN", "starting_structure": "a calculated one from the Alexandria database"}, "ground_state": {"method": "r²SCAN", "program": "dft", "energy_above_hull_meV_per_atom": 2, "magnetic_order": "none"}, "notes_on_the_results": {"notes": ["The free electrons' plasma energy is 5.35 eV (5.8 across c and 4.3 along c). The plasmon is given for light polarised across c, where the crystal conducts best. That polarisation's ε₁ first rises through zero at 1.75 eV, but with an ε₂ of 26 that is too damped to count as a plasmon. The lowest zero that is sharp, or has little loss, is the plasmon at 12.35 eV.", "For light polarised across c, the ε₂ of the transitions between bands is already over 1 at 0.3 eV, the lowest energy that is looked at, so no onset is given. A clear window, in which it stays under 1 just above the plasmon, is looked for only where the plasmon lies under 5 eV.", "At 633 nm, depending on the polarisation, it reflects 61% across c and 65% along c, a contrast of 4 points.", "The absorption of a small sphere of it in water has no strong, clear peak between 0.5 and 5 eV, but rises to 80 μm² per μm³ by 5 eV. The sphere's plasmon needs ε₁ near −3.5 and a small ε₂.", "From 0.72 eV to 1.61 eV, ε₁ is negative for one polarisation and positive for another. But to count as hyperbolic it has to be larger in size than ε₂ in both, and no such range is 0.05 eV wide. Within that stretch it comes nearest at 1.24 eV, where ε is −9.2 + 25i across c and 6.4 + 43i along c."]}, "run_times": {"this_property": ["r²SCAN single point with independent-particle optics (7 atoms, 384 k-points, 192-point k-mesh for the optics, 104 bands, k·p interpolation between the k-points): 50 s on 4 vCPUs (AMD EPYC)."]}}